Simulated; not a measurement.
{"formula": "BaMo(AsO4)2", "space_group": "P-3", "property": "Bader charges", "method": {"name": "r²SCAN+U (U = 2.7 eV on Mo), with Bader's analysis of the density", "program": "our DFT code", "known_error": "In our tests on over 100 crystals, our DFT code's and VASP's mean charges of an element differed by 0.01 e in the median, and by about 0.3 e at most, in perchlorates, where our DFT code's match a calculation with all the electrons."}, "notes": ["A Bader charge is not an oxidation state: in a salt it's usually smaller, and in an alloy it also counts how the atoms share the space.", "Our own script averages the atoms' charges, and gives any maximum of the density on a bond between two like atoms of a non-metal or metalloid to those atoms.", "The remaining notes are on the crystal's structure and ground state.", "The gap in r²SCAN+U may be too narrow, but a U on Mo or W can also open a gap in a crystal that is really a metal.", "r²SCAN+U can choose the wrong magnetic order, or give one to a crystal that really has none."], "values": {"mean_charges_e": {"Ba": 1.7, "Mo": 2.48, "As": 2.82, "O": -1.23}, "mean_basin_volumes_Å3": {"Ba": 25.0, "Mo": 10.5, "As": 7.8, "O": 15.4}}, "structure": {"cell": {"a": 5.048, "c": 7.921}, "sites": [["Ba", "1a", 0, 0, 0], ["Mo", "1b", 0, 0, 0.5], ["As", "2d", "1/3", "2/3", 0.2746], ["O", "2d", "1/3", "2/3", 0.0649], ["O", "6g", 0.034, 0.3289, 0.3407]], "relaxed_in": "r²SCAN+U (U = 2.7 eV on Mo)", "starting_structure": "a calculated one from the Alexandria database"}, "ground_state": {"method": "r²SCAN+U", "program": "our DFT code", "energy_above_hull_meV_per_atom": 16, "magnetic_order": "antiferromagnetic"}, "run_times": {"this_property": ["Our DFT code, r²SCAN+U single point with Bader charges (24 atoms, 144 k-points, spin-polarised): 55 s on 16 vCPUs (AMD EPYC)."]}}